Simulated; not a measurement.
{"formula": "CuAu3Ge", "space_group": "P2_1/m", "property": "orbital make-up of the electronic states", "method": {"name": "r²SCAN, with Löwdin's projections of the states", "program": "our DFT code", "known_error": "In our tests on 61 crystals, our DFT code and VASP agreed within 0.05 eV on a centre and 1 point on a share nine times in ten, but another choice of orbitals often changes a share by 10 to 60% of itself, and typically moves a centre by 0.1 eV, or by 0.3 for an early metal's d and 0.7 for a metal's p."}, "notes": ["Our DFT code projects the states on free atoms' orbitals, made orthogonal by Löwdin's method, and our own script averages over energy, so counts and shares are approximate.", "A shell's centre is the mean energy of the middle 80% of its filled states, over all its element's atoms, and its marks are the means around their 10% and 90% points. Its count includes its share of the bonds, so a formally empty shell has one too.", "Energies are from the Fermi level, and states are counted down to −12 eV, or −17 for Ge 4s and Ge 4p. A shell may have gaps between its marks, so its centre is a mean and needn't be a level. Weight in a distant band can pull a mark far out, and the centre too.", "Densities of states are of both spins, and are converged to about 5%, except beside narrow peaks and in dips. Those at the Fermi level are averaged over about 0.1 eV, so beside a steep edge they take in its tail.", "The rest of the states lies in shells that aren't named, such as most elements' outer s, or in no orbital, as between the atoms. Most metals' empty p shells aren't projected on, so their neighbours' counts and shares take in part of that weight.", "These states are calculated without spin–orbit coupling, which would split Au 5d."], "values": {"filled_shells": {"Cu 3d": {"electrons_per_atom": 9.8, "centre_eV": -2.51, "lower_mark_eV": -4.2, "upper_mark_eV": -1.8}, "Au 5d": {"electrons_per_atom": 9.7, "centre_eV": -4.73, "lower_mark_eV": -6.5, "upper_mark_eV": -2.6}, "Ge 4s": {"electrons_per_atom": 1.8, "centre_eV": -8.18, "lower_mark_eV": -10.9, "upper_mark_eV": -1.3}, "Ge 4p": {"electrons_per_atom": 2.9, "centre_eV": -4.19, "lower_mark_eV": -7.4, "upper_mark_eV": -0.7}}, "states_at_the_fermi_level_per_eV_per_atom": 0.26, "mean_states_per_eV_per_atom_in_ranges_from_the_fermi_level": {"−1.5 to 0 eV": 0.36, "−0.3 to 0 eV": 0.27, "0 to 0.3 eV": 0.25, "0 to 1.5 eV": 0.26}, "shares_at_the_fermi_level_percent": {"Ge 4p": 30, "Au 5d": 19, "Cu 3d": 7, "Ge 4s": 5, "the rest": 38}, "states_at_the_fermi_level_per_eV_per_atom_of_its_element": {"Cu 3d": 0.096, "Au 5d": 0.082, "Ge 4s": 0.067, "Ge 4p": 0.39}}, "structure": {"cell": {"a": 5.07, "b": 4.478, "c": 7.686, "beta": 108.77}, "sites": [["Cu", "2e", 0.1834, 0.25, 0.2864], ["Au", "2e", 0.0223, 0.25, 0.8979], ["Au", "2e", 0.6023, 0.25, 0.1222], ["Au", "2e", 0.821, 0.25, 0.5072], ["Ge", "2e", 0.4595, 0.25, 0.6945]], "relaxed_in": "r²SCAN", "starting_structure": "a calculated one from the Alexandria database"}, "ground_state": {"method": "r²SCAN", "program": "our DFT code", "energy_above_hull_meV_per_atom": 102, "magnetic_order": "none"}, "notes_on_the_results": {"notes": ["Within 1.5 eV of the Fermi level the density of states, per eV and atom and averaged over about 0.1 eV, is highest (0.48) at the lower end of that range. Within 1.5 eV of the Fermi level it is lowest (0.24) at +0.35 eV.", "The remaining notes are on the crystal's structure and ground state.", "The crystal's relaxation began in space group P-1 with 10 atoms in the primitive cell, and ended within 0.03 Å of the higher symmetry of space group P2_1/m."]}, "run_times": {"this_property": ["Our DFT code, r²SCAN single point with density of states (10 atoms, 320 k-points, 1,890-point k-mesh for the density of states): 71 s on 16 vCPUs (AMD EPYC)."]}}